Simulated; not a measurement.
{"formula": "Ca3LaPt8", "space_group": "P3m1", "property": "optical response and colour of a metal", "method": {"name": "r²SCAN", "program": "dft", "known_error": "In our tests on 21 metals, its reflectance near 633 nm missed the measured one by 4 percentage points in the median, but by 19 to 28 in copper, TiN and AuAl₂, and in an earlier test by 38 in VN."}, "notes": ["The spectrum is that of independent particles, without local fields or spin–orbit coupling. The free electrons' damping isn't calculated, but taken as 0.1 eV. The transitions between bands are smeared by 0.1 eV, and their lifetimes, which would smooth peaks and dips, are left out.", "A reflectance is a flat surface's at normal incidence, and the colour is that of its mirror reflection in daylight. They and ε are means over polarisations. The film is free-standing and has that mean ε, and the sunlight is AM1.5G. The sphere is far smaller than the wavelength, and a value for a range is a mean over photon energy.", "r²SCAN misplaces the f levels of La, so the transitions from or to them are unreliable.", "The lowest plasmon is taken as the first energy at which ε₁ rises through zero with an ε₂ under 2, or under 5 if that zero is sharp."], "caution": "The crystal's structure or ground state is in some doubt; see the notes after the results.", "values": {"unscreened_plasma_energy_of_free_electrons_eV": 2.88, "least_unscreened_plasma_energy_over_polarisations_eV": 2.11, "polarisation_of_plasmon_and_onset": "across c", "lowest_plasmon_eV": null, "interband_onset_eV": null, "reflectance_percent": {"450 nm": 48, "550 nm": 52, "633 nm": 56, "650 nm": 57}, "permittivity_at_633_nm": {"ε1": -2.9, "ε2": 19}, "interband_ε2": {"0.5 eV": 45, "0.75 eV": 49, "1 eV": 42, "1.25 eV": 36, "1.5 eV": 28, "2 eV": 18, "3 eV": 14, "5 eV": 5.8}, "plasmonic_quality_−ε1/ε2_at_633_nm": 0.15, "colour_CIELAB": {"L*": 77, "a*": 1, "b*": 4, "C*": 4}, "sunlight_absorbed_by_an_opaque_piece_percent": 42, "daylight_through_a_10_nm_film_percent": 26, "width_of_hyperbolic_range_eV": 0.0, "absorption_of_a_small_sphere_in_water_um2_per_um3": {"400 to 700 nm": 16, "700 to 1350 nm": 4.6}, "mean_interband_ε2_from_800_to_2500_nm": 40}, "structure": {"cell": {"a": 5.437, "c": 8.971}, "sites": [["Ca", "1a", 0, 0, 0], ["Ca", "1a", 0, 0, 0.3624], ["Ca", "1b", "1/3", "2/3", 0.48], ["La", "1b", "1/3", "2/3", 0.8544], ["Pt", "1c", "2/3", "1/3", 0.4242], ["Pt", "1c", "2/3", "1/3", 0.9256], ["Pt", "3d", 0.4982, 0.5018, 0.1757], ["Pt", "3d", 0.8354, 0.1646, 0.6731]], "relaxed_in": "r²SCAN", "starting_structure": "a calculated one from the Alexandria database"}, "ground_state": {"method": "r²SCAN", "program": "dft", "energy_above_hull_meV_per_atom": 66, "magnetic_order": "none"}, "notes_on_the_results": {"notes": ["The free electrons' plasma energy is 2.88 eV (3.2 across c and 2.1 along c). The plasmon is given for light polarised across c, where the crystal conducts best. That polarisation's ε₁ first rises through zero at 0.59 eV, but with an ε₂ of 47 that is too damped to count as a plasmon. That polarisation has no plasmon up to 24 eV.", "For light polarised across c, the ε₂ of the transitions between bands is already over 1 at 0.3 eV, the lowest energy that is looked at, so no onset is given.", "At 633 nm, depending on the polarisation, it reflects 57% across c and 54% along c, a contrast of 2 points by the unrounded values.", "The absorption of a small sphere of it in water has no strong, clear peak between 0.5 and 5 eV, but rises to 80 μm² per μm³ by 5 eV. The sphere's plasmon needs ε₁ near −3.5 and a small ε₂.", "From 1.12 eV to 1.70 eV, ε₁ is negative for one polarisation and positive for another, and that is the widest of several such stretches. But to count as hyperbolic it has to be larger in size than ε₂ in both, and no such range is 0.05 eV wide. Within that stretch it comes nearest at 1.18 eV, where ε is 3.3 + 35i across c and −5.0 + 50i along c.", "The remaining notes are on the crystal's structure and ground state.", "Another structure of this formula, one built by analogy with a form of Ca₃LaPd₈, in space group R3m, lies 63 meV per atom below the crystal."]}, "run_times": {"this_property": ["r²SCAN single point with independent-particle optics (12 atoms, 320 k-points, 228 bands, k·p interpolation between the k-points): 4.1 min on 4 vCPUs (Intel Xeon)."]}}